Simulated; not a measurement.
{"formula": "Zr3Ta4", "space_group": "I4/mmm", "property": "orbital make-up of the electronic states", "method": {"name": "r²SCAN, with Löwdin's projections of the states", "program": "our DFT code", "known_error": "In our tests on 61 crystals, our DFT code and VASP agreed within 0.05 eV on a centre and 1 point on a share nine times in ten, but another choice of orbitals often changes a share by 10 to 60% of itself, and typically moves a centre by 0.1 eV, or by 0.3 for an early metal's d and 0.7 for a metal's p."}, "notes": ["Our DFT code projects the states on free atoms' orbitals, made orthogonal by Löwdin's method, and our own script averages over energy, so counts and shares are approximate.", "A shell's centre is the mean energy of the middle 80% of its filled states, over all its element's atoms, and its marks are the means around their 10% and 90% points. Its count includes its share of the bonds, so a formally empty shell has one too.", "Energies are from the Fermi level, and states are counted down to −17 eV. A shell may have gaps between its marks, so its centre is a mean and needn't be a level. Weight in a distant band can pull a mark far out, and the centre too.", "Densities of states are of both spins, and are converged to about 5%, except beside narrow peaks and in dips. Those at the Fermi level are averaged over about 0.1 eV, so beside a steep edge they take in its tail.", "The rest of the states lies in shells that aren't named, such as most elements' outer s, or in no orbital, as between the atoms. Most metals' empty p shells aren't projected on, so their neighbours' counts and shares take in part of that weight.", "These states are calculated without spin–orbit coupling, which would split Ta 5d."], "structure": {"cell": {"a": 3.382, "c": 24.756}, "sites": [["Zr", "2a", 0, 0, 0], ["Zr", "4e", 0, 0, 0.2924], ["Ta", "4e", 0, 0, 0.1334], ["Ta", "4e", 0, 0, 0.4241]], "relaxed_in": "r²SCAN", "starting_structure": "a calculated one from the Alexandria database"}, "values": {"filled_shells": {"Zr 4d": {"electrons_per_atom": 3.1, "centre_eV": -1.44, "lower_mark_eV": -3.3, "upper_mark_eV": -0.3}, "Ta 5d": {"electrons_per_atom": 4.0, "centre_eV": -1.64, "lower_mark_eV": -3.4, "upper_mark_eV": -0.4}}, "states_at_the_fermi_level_per_eV_per_atom": 1.12, "mean_states_per_eV_per_atom_in_ranges_from_the_fermi_level": {"−1.5 to 0 eV": 1.47, "−0.3 to 0 eV": 1.29, "0 to 0.3 eV": 1.2, "0 to 1.5 eV": 0.87}, "shares_at_the_fermi_level_percent": {"Ta 5d": 46, "Zr 4d": 41, "the rest": 13}, "states_at_the_fermi_level_per_eV_per_atom_of_its_element": {"Zr 4d": 1.07, "Ta 5d": 0.89}}, "ground_state": {"method": "r²SCAN", "program": "our DFT code", "energy_above_hull_meV_per_atom": 107, "magnetic_order": "none"}, "notes_on_the_results": {"notes": ["Within 1.5 eV of the Fermi level the density of states, per eV and atom and averaged over about 0.1 eV, is highest (1.68) at −1.10 eV. It stays above half of that from −1.58 to +0.78 eV, which reaches beyond those 1.5 eV. Within 1.5 eV of the Fermi level it is lowest (0.41) at +1.25 eV."]}, "run_times": {"this_property": ["Our DFT code, r²SCAN single point with density of states (7 atoms, 11×11×11 k-mesh, 20×20×20 k-mesh for the density of states): 26 s on 16 vCPUs (AMD EPYC)."]}}